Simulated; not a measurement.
{"formula": "Rb2TbDyS4", "space_group": "P2/m", "property": "relaxed structure and formation energy", "method": {"name": "r²SCAN+rVV10", "program": "our DFT code"}, "notes": ["A learned potential took the relaxation's first steps, and DFT finished it. No distortion of lower symmetry was looked for, except any that an order of spins or orbitals brings, so the crystal may be unstable against one.", "The hull is built from a list of measured and predicted phases of these elements, in the same method. Most of those were relaxed by a learned potential and then loosely by DFT, which in a few left the potential's cell as it was.", "A label such as Rb1 counts that element's sites, in the structure's order.", "The formation energy is relative to bcc Rb, hcp Tb (taken without spin, though weak 5d moments would lower that metal by about 20 meV per atom in r²SCAN with 4f frozen), hcp Dy (taken without spin, though weak 5d moments would lower that metal by about 20 meV per atom in r²SCAN with 4f frozen) and orthorhombic S₈.", "Our list of phases has no other structure of this formula, so none was compared.", "Tb and Dy are calculated as trivalent, with their 4f electrons held in the core, so those moments and levels are left out. Their PAW files are pslibrary's, regenerated with an added f projector that was set by agreement with VASP.", "Holding 4f in the core leaves false steps in formation energy from one lanthanide to the next. The energy above the hull mostly cancels these steps. A frozen 4f shell overstates the lanthanides' contraction. In our r²SCAN tests against measured cells, insulators' volumes were typically 2% too large with Pr or Nd and 1 to 2% too small with Dy to Tm, against 0.5% too large with Y, La or Lu.", "The gap in r²SCAN+rVV10 is usually too narrow, but the 4f levels that are left out, above all Pr's and Tb's, can really lie inside a wide gap, and make the real one narrower still."], "values": {"formation_energy_eV_per_atom": -2.18, "energy_above_hull_meV_per_atom": 0, "band_gap_eV": 2.58, "gap_is_direct": true, "least_direct_gap_eV": 2.58, "density_g_per_cm3": 4.77, "volume_Å3_per_atom": 27.0, "magnetic_order_without_4f_moments": "none", "dimensions_of_bonding": 3, "is_polar": false, "nearest_neighbours_Å": {"Dy–S": 2.76, "Tb–S": 2.77, "Rb–S": 3.29}, "neighbours": {"Rb1": "6 S at 3.30 Å [RbS₆ octahedron, angles 76 to 104°]", "Rb2": "6 S at 3.29 Å [RbS₆ octahedron, angles 76 to 104°]", "Tb": "6 S at 2.77 Å [TbS₆ octahedron, angles 86 to 94°]", "Dy": "6 S at 2.76 Å [DyS₆ octahedron, angles 86 to 94°]", "S1": "1 Dy at 2.76 Å, 2 Tb at 2.77 Å and 3 Rb (2 at 3.29 and 1 at 3.30 Å)", "S2": "2 Dy at 2.76 Å, 1 Tb at 2.77 Å and 3 Rb (1 at 3.29 and 2 at 3.30 Å)"}, "lowest_mixture_of_other_formulas": [{"formula": "RbDyS2", "space_group": "R-3m", "share_of_atoms": 0.5, "formation_energy_eV_per_atom": -2.182, "structure_is_from": "the Materials Project"}, {"formula": "RbTbS2", "space_group": "R-3m", "share_of_atoms": 0.5, "formation_energy_eV_per_atom": -2.179, "structure_is_from": "the Materials Project"}], "energy_above_that_mixture_meV_per_atom": 0}, "structure": {"cell": {"a": 7.01, "b": 4.048, "c": 7.962, "beta": 107.07}, "sites": [["Rb", "1a", 0, 0, 0], ["Rb", "1e", 0.5, 0.5, 0], ["Tb", "1f", 0, 0.5, 0.5], ["Dy", "1g", 0.5, 0, 0.5], ["S", "2m", 0.2326, 0, 0.6944], ["S", "2n", 0.2699, 0.5, 0.3061]], "relaxed_in": "r²SCAN+rVV10", "before_relaxation": {"source": "a calculated one from the Alexandria database", "space_group": "P2/m", "cell": {"a": 7.084, "b": 4.089, "c": 8.044, "beta": 107.05}, "sites": [["Rb", "1a", 0, 0, 0], ["Rb", "1e", 0.5, 0.5, 0], ["Tb", "1f", 0, 0.5, 0.5], ["Dy", "1g", 0.5, 0, 0.5], ["S", "2m", 0.2317, 0, 0.6924], ["S", "2n", 0.2705, 0.5, 0.308]]}}, "notes_on_the_results": {"notes": ["Through its 6 S, Tb shares edges with 2 Tb and 4 Dy. Through its 6 S, Dy shares edges with 4 Tb and 2 Dy. That count leaves out Rb.", "No moments survive from a start with parallel spins.", "The band gap is direct, at Γ. The conduction bands are as low at the zone-boundary point k = (0.5, 0.5, −0.5), to within 0.01 eV. Here k is in the reciprocal axes of the conventional cell."], "on_the_method": {"known_error": "On compounds with a large volume per atom in our tests, it missed measured formation enthalpies by 0.06 eV per atom and volumes by 1.7% on average. Its competing phases and elements may have used any of our builds. Put on one zero, their energies agreed within 0.13 meV per atom in nine of ten, but about one magnetic run in fifty ended in another state."}}, "run_times": {"relaxation_and_ground_state": ["The learned potential PET-OMat, first guess at the structure, which DFT may not use (8 atoms): 7 s on 4 vCPUs (AMD EPYC).", "Our DFT code, r²SCAN+rVV10 single point, 2 runs (8 atoms): 7 s (168 k-points) and 18 s (48 k-points, spin-polarised) on 4 vCPUs.", "Our DFT code, r²SCAN+rVV10 relaxation (8 atoms, 48 k-points, 4 steps): 11 s on 4 vCPUs (AMD EPYC).", "Our DFT code, r²SCAN+rVV10 single point with band energies (8 atoms, 48 k-points, bands at 98 k-points): 3 s on 16 vCPUs (AMD EPYC).", "Our DFT code, r²SCAN+rVV10 single point with band energies (8 atoms, 48 k-points, bands at 20 k-points): 7 s on 4 vCPUs (AMD EPYC).", "Together these used 4.1 vCPU-minutes."]}}